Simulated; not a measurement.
{"title": "Dissociative adsorption, on bare monoclinic HfO₂(-111): SiMe₂(NMe₂)₂ dissociates at its bond to NMe₂", "sort": "dissociative adsorption", "process": "Steps of this sort occur in an inhibitor's adsorption for area-selective deposition. These molecules and this surface are one of many combinations that were calculated for comparison, and need not be a working process.", "equation": "SiMe₂(NMe₂)₂ → SiMe₂(NMe₂)* + NMe₂*", "notation": "A star marks what is bound to the surface. Me is methyl and NMe₂ is dimethylamido.", "surface": "bare monoclinic HfO₂(-111)", "molecules": ["SiMe₂(NMe₂)₂, bis(dimethylamino)dimethylsilane"], "series": [{"series": "on several surfaces: SiMe₂(NMe₂)₂ dissociates at its bond to NMe₂", "what_changes": "the surface", "here": "bare monoclinic HfO₂(-111)"}, {"series": "on bare monoclinic HfO₂(-111): a precursor of Si dissociates at its bond to NMe₂", "what_changes": "the rest of the precursor", "here": "SiMe₂(NMe₂)₂"}], "method": {"slab": "The slab was cut from the bulk crystal, with 3 trilayers, of which the lowest is held. Its back is bare and relaxed. The cell has r²SCAN+rVV10's own lattice constants. For this record DFT relaxed all but the 36 held atoms of the slab's 108 (Hf₃₆O₇₂), in a periodic cell of 11.87 by 12.09 Å at 114° (1.31 nm²) that is 27.5 Å high.", "dft": "Plane-wave PAW DFT in our DFT code, with a cutoff of 540 eV (around which the plane waves fade out), the Γ point alone, Gaussian smearing of 0.01 eV and a dipole correction. Each gas is one molecule in a box, at the same cutoff. Structures were converged on r²SCAN+rVV10's own forces, to 0.03 eV/Å unless a doubt says otherwise, by our optimiser, in which a learned potential only chooses the next point. Each energy is then a single point with a search for lower electronic states, magnetic ones included. The values in HSE06-D3(BJ), rev-vdW-DF2, RPBE and ωB97M-V are such single points on r²SCAN+rVV10's structures, and not those methods' own minima or saddles. RPBE has no dispersion term, so can put a state that dispersion binds, as it does a large adsorbed molecule, far too high.", "search": "Paths were searched with the potential PET-MAD (PET-MAD-S 1.6, learned from r²SCAN without spin), with D3(BJ) added. From 16 choices of reacting atoms it relaxed 284 poses with the bonds half made, tried to climb from 41 of them to saddles, and drove the bonds from 20 other starts, and found 21 paths, repeats included. The choices were of these sorts: with the molecule's Si brought to an O atom bonded to two Hf, and its N to a Hf atom bonded to six O, across the bond between those; with the molecule's Si brought to an O atom bonded to two Hf, and its N to a Hf atom bonded to six O; with the molecule's Si brought to an O atom bonded to three Hf, and its N to a Hf atom bonded to six O, across the bond between those; with the molecule's Si brought to an O atom bonded to three Hf, and its N to a Hf atom bonded to six O; with the molecule's Si brought to an O atom bonded to four Hf, and its N to a Hf atom bonded to six O; with the molecule's Si brought to an O atom bonded to four Hf, and its N to a Hf atom bonded to six O, across the bond between those. A second learned potential made 192 further searches for saddles and relaxed 200 poses of the adsorbed gas. The path that is given began as the second potential's proposal. 4 of the lowest paths were then tried in DFT. Each saddle has a negative curvature in DFT, and was followed down on both sides. A lower path, or another reaction altogether, may exist. Any barrier between the gas and the path's start wasn't searched for in DFT.", "zero_point_terms": "They are harmonic, from the vibrations of 15 atoms at and around the reacting bonds, with all the others held. Each is for r²SCAN+rVV10's own states, and needn't suit a method whose value is between others. None is given for a value whose free molecule isn't wholly among those atoms.", "warnings": "The optimiser's points go through the program's interface for dynamics, which can warn of a trajectory's energy whenever the search jumps to an unrelated structure. A real change of electronic state at a given structure shows against its single point, and is then listed as a doubt."}, "known_errors": ["This sort of step missed our check against measurements. Against 2 measured activation energies of water's and methanol's sticking on Si(001), with zero-point terms added, r²SCAN+rVV10 was off by 0.45 eV on average (123% of their mean size), and too low in each. On the same structures the error was 0.27 eV (74%) in HSE06-D3(BJ), 0.33 eV (92%) in rev-vdW-DF2, 0.15 eV (40%) in RPBE. An apparent activation energy of sticking is only a rough measure of the saddle's energy from the gas. No precursor was checked.", "In 97 random steps of this kind, searched with one potential, a second search with twice the tries found a path more than 0.1 eV lower, or one with no barrier, in 16, where barriers averaged 0.9 eV. Three slower ones hadn't ended, and neither search can find a mechanism that wasn't among its routes.", "On our structures, mostly of non-metals, VASP's single points repeated 133 of r²SCAN+rVV10's barriers to 0.008 eV on average (1% of their mean size), and 159 reaction energies to 0.012 eV (1%). A finer k-mesh moved such values by under 0.01 eV on average (under 1%), and by 0.17 eV at most.", "Energies are electronic ones, extrapolated to no smearing, with no zero-point, thermal or entropy terms and no spin–orbit coupling. They hold for this slab and coverage, and the slab's size wasn't varied for this case."], "reacting_bonds": {"site_and_mechanism": "with the molecule's Si brought to an O atom bonded to two Hf, and its N to a Hf atom bonded to six O, across the bond between those", "bonds_to_form": ["Si109–O107", "N128–Hf97"], "bonds_to_break": ["Si109–N128"], "bonds_free_to_break_or_stay": ["O107–Hf97"]}, "outcome": "Two saddles were found on the path.", "values": [{"quantity": "barrier", "definition": "The energy of saddle 1 less that of the adsorbed complex. It's the path's largest rise from a minimum to a later saddle. The path itself starts 0.38 eV above the latter, and no barrier between those two was calculated. In RPBE, another of the path's saddles or minima gives a larger value, which is the one given.", "eV": {"r²SCAN+rVV10": 0.48, "HSE06-D3(BJ)": 0.48, "rev-vdW-DF2": 0.44, "RPBE": 0.59, "ωB97M-V": 0.48}, "agreement": "The slab's 4 methods with dispersion span 0.04 eV, or 8% of r²SCAN+rVV10's value.", "zero_point_term_to_add_eV": {"r²SCAN+rVV10": -0.02}}, {"quantity": "saddle's energy from the gas", "definition": "The energy of saddle 1 less that of the reactants apart. It's negative where the saddle lies below the gas's level. In RPBE, another of the path's saddles or minima gives a larger value, which is the one given.", "eV": {"r²SCAN+rVV10": -1.49, "HSE06-D3(BJ)": -1.57, "rev-vdW-DF2": -1.16, "RPBE": 1.12, "ωB97M-V": -1.69}, "agreement": "The slab's 4 methods with dispersion agree on the sign, and span 0.53 eV, or 36% of r²SCAN+rVV10's value. RPBE, without dispersion, has the opposite sign to r²SCAN+rVV10."}, {"quantity": "reverse barrier", "definition": "The energy of saddle 1 less that of the path's end. It's the largest such rise on the way back from the path's end. In RPBE, another of the path's saddles or minima gives a larger value, which is the one given.", "eV": {"r²SCAN+rVV10": 0.52, "HSE06-D3(BJ)": 0.52, "rev-vdW-DF2": 0.35, "RPBE": 0.26, "ωB97M-V": 0.5}, "agreement": "The slab's 4 methods with dispersion span 0.17 eV, or 33% of r²SCAN+rVV10's value.", "zero_point_term_to_add_eV": {"r²SCAN+rVV10": -0.01}}, {"quantity": "largest rise", "definition": "Each method's own largest rise from one state to a later one, between the reactants and the products, among the states that it calculated. In r²SCAN+rVV10 it's from the adsorbed complex to saddle 1.", "eV": {"r²SCAN+rVV10": 0.48, "HSE06-D3(BJ)": 0.48, "rev-vdW-DF2": 0.44, "RPBE": 1.12, "ωB97M-V": 0.48}, "agreement": "The slab's 4 methods with dispersion span 0.04 eV, or 8% of r²SCAN+rVV10's value.", "zero_point_term_to_add_eV": {"r²SCAN+rVV10": -0.02}}, {"quantity": "adsorption energy", "definition": "The energy of the adsorbed complex less that of the reactants apart. It's negative where the gas binds, before it reacts. Only places near the reacting sites were searched.", "eV": {"r²SCAN+rVV10": -1.97, "HSE06-D3(BJ)": -2.05, "rev-vdW-DF2": -1.6, "RPBE": 0.53, "ωB97M-V": -2.17}, "agreement": "The slab's 4 methods with dispersion agree on the sign, and span 0.57 eV, or 29% of r²SCAN+rVV10's value. RPBE, without dispersion, has the opposite sign to r²SCAN+rVV10."}, {"quantity": "reaction energy", "definition": "The energy of the path's end less that of the reactants apart. It's negative where the step releases energy. The product is the minimum in which this path ends, and may not be the lowest.", "eV": {"r²SCAN+rVV10": -2.01, "HSE06-D3(BJ)": -2.1, "rev-vdW-DF2": -1.51, "RPBE": 0.86, "ωB97M-V": -2.2}, "agreement": "The slab's 4 methods with dispersion agree on the sign, and span 0.69 eV, or 34% of r²SCAN+rVV10's value. RPBE, without dispersion, has the opposite sign to r²SCAN+rVV10."}, {"quantity": "reaction energy to the lowest product found", "definition": "The same equation's energy, to the lowest product of a separate search over sites and conformers, which a learned potential proposed and DFT relaxed. No path to that product was calculated. This case's series take this value. Its route or site, before it relaxed: with the molecule's Si brought to an O atom bonded to two Hf, and its N to a Hf atom bonded to six O. In it Hf92 is bonded to N128, O104, O85, O95, O102, O80 and O71; O107 is bonded to Si109, Hf83 and Hf97; Si109 is bonded to O107, N119, C110 and C114; N128 is bonded to C127, C129 and Hf92.", "eV": {"r²SCAN+rVV10": -2.56, "HSE06-D3(BJ)": -2.75, "rev-vdW-DF2": -2.17, "RPBE": -0.34, "ωB97M-V": -2.7}, "agreement": "The slab's 4 methods with dispersion agree on the sign, and span 0.58 eV, or 23% of r²SCAN+rVV10's value. RPBE, without dispersion, has the same sign as r²SCAN+rVV10."}], "notes": ["No rate is given, since the barrier or the vibrations that were calculated don't support one."], "states": {"about": "All of these are r²SCAN+rVV10's, unless a key names another method. An atom's number is its place in the cell, and a bonded neighbour is any atom within about 1.3 times the sum of the covalent radii, which at a saddle can be a mere contact. Energies count from the surface before the step, with any arriving gas far away. An imaginary wavenumber is from DFT's curvature along a direction that the optimiser's model gave, so its size is a lower limit. A slab's gap and edges are those of the whole thin slab at its k-points, surface states and underside included, so they aren't the material's own. Where a molecule has no bound empty level, its LUMO is a state of its box. The dipole is the whole cell's, and is positive where its positive end is on top.", "in_order": [{"state": "the surface before the step", "is": "a minimum", "lengths_Å": {"O107–Hf97": 1.97}, "bonded_neighbours_Å": {"Hf97": "O107 1.97, O73 1.99, O94 2.11, O76 2.24, O100 2.26, O103 2.26", "O107": "Hf83 1.97, Hf97 1.97"}, "bader_charges_e": {"Hf97": 2.69, "O107": -1.25}, "gap_eV": {"r²SCAN+rVV10": 4.56, "HSE06-D3(BJ)": 5.67}, "band_edges_from_the_vacuum_eV": {"r²SCAN+rVV10": {"highest_filled": -6.86, "lowest_empty": -2.3}, "HSE06-D3(BJ)": {"highest_filled": -7.54, "lowest_empty": -1.87}}, "dipole_e_Å": 0.0}, {"state": "the arriving gas", "is": "a molecule of SiC₆H₁₈N₂", "lengths_Å": {"Si109–N128": 1.72}, "bonded_neighbours_Å": {"Si109": "N119 1.72, N128 1.72, C110 1.87, C114 1.87", "N128": "C127 1.45, C129 1.45, Si109 1.72"}, "bader_charges_e": {"Si109": 3.08, "N128": -1.53}, "homo_lumo_gap_eV": {"r²SCAN+rVV10": 4.71, "HSE06-D3(BJ)": 5.07}}, {"state": "the adsorbed complex", "is": "a minimum off the path, the lowest that was found with the gas whole, which may lie at another site", "energy_eV": -1.97, "lengths_Å": {"Si109–N128": 1.81, "N128–Hf97": 2.5, "N119–Hf91": 2.5}, "bonded_neighbours_Å": {"Hf91": "O103 2.05, O70 2.09, O87 2.12, O94 2.16, O79 2.25, O101 2.27, N119 2.50", "Hf97": "O107 2.00, O73 2.06, O94 2.11, O103 2.22, O100 2.27, O76 2.28, N128 2.50", "Si109": "N128 1.81, N119 1.81, C114 1.86, C110 1.88", "N119": "C118 1.49, C120 1.49, Si109 1.81, Hf91 2.50", "N128": "C127 1.48, C129 1.49, Si109 1.81, Hf97 2.50"}, "bader_charges_e": {"Hf91": 2.71, "Hf97": 2.71, "Si109": 3.02, "N119": -1.48, "N128": -1.47, "sum over the atoms from the gas": 0.09}, "gap_eV": {"r²SCAN+rVV10": 4.54, "HSE06-D3(BJ)": 5.56}, "dipole_e_Å": 0.84, "other_bonds_since_the_reactants": "Hf91–N119 formed"}, {"state": "the path's start", "is": "a minimum", "energy_eV": -1.59, "lengths_Å": {"Si109–O107": 3.01, "N128–Hf97": 2.46, "Si109–N128": 1.83, "O107–Hf97": 1.99}, "other_bonds_since_the_reactants": "Hf93–N119 formed"}, {"state": "saddle 1", "is": "a saddle", "energy_eV": -1.49, "lengths_Å": {"Si109–O107": 2.41, "N128–Hf97": 2.38, "Si109–N128": 1.85, "O107–Hf97": 2.04}, "angles_deg": {"N128–Si109–O107": 72, "Hf97–O107–Si109": 100, "Si109–N128–Hf97": 108, "O107–Hf97–N128": 70}, "imaginary_wavenumber_per_cm": 67, "bonded_neighbours_Å": {"Hf97": "O107 2.04, O73 2.06, O94 2.13, O100 2.22, O76 2.24, O103 2.25, N128 2.38", "O107": "Hf83 1.98, Hf97 2.04", "Si109": "N128 1.85, N119 1.86, C110 1.87, C114 1.91", "N128": "C129 1.48, C127 1.49, Si109 1.85, Hf97 2.38"}, "bader_charges_e": {"Hf97": 2.71, "O107": -1.3, "Si109": 3.0, "N128": -1.44, "sum over the atoms from the gas": 0.09}, "gap_eV": {"r²SCAN+rVV10": 4.54, "HSE06-D3(BJ)": 5.6}, "dipole_e_Å": 0.63, "other_bonds_since_the_reactants": "Hf93–N119 formed"}, {"state": "intermediate 1", "is": "a minimum", "energy_eV": -1.66, "lengths_Å": {"Si109–O107": 1.84, "N128–Hf97": 2.29, "Si109–N128": 1.91, "O107–Hf97": 2.15}, "other_bonds_since_the_reactants": "Hf93–N119 formed"}, {"state": "saddle 2", "is": "a saddle", "energy_eV": -1.6, "lengths_Å": {"Si109–O107": 1.81, "N128–Hf97": 2.27, "Si109–N128": 1.99, "O107–Hf97": 2.16}, "angles_deg": {"N128–Si109–O107": 78, "Hf97–O107–Si109": 109, "Si109–N128–Hf97": 99, "O107–Hf97–N128": 66}, "imaginary_wavenumber_per_cm": 57, "bonded_neighbours_Å": {"Hf97": "O73 2.08, O94 2.12, O107 2.16, O76 2.19, O100 2.21, O103 2.21, N128 2.27", "O107": "Si109 1.81, Hf83 2.08, Hf97 2.16", "Si109": "O107 1.81, N119 1.91, N128 1.99, C110 1.91, C114 1.95", "N128": "C129 1.47, C127 1.48, Si109 1.99, Hf97 2.27"}, "bader_charges_e": {"Hf97": 2.71, "O107": -1.46, "Si109": 3.04, "N128": -1.35, "sum over the atoms from the gas": 0.17}, "gap_eV": {"r²SCAN+rVV10": 3.67, "HSE06-D3(BJ)": 4.64}, "dipole_e_Å": 0.28, "other_bonds_since_the_reactants": "Hf93–N119 formed"}, {"state": "the path's end", "is": "a minimum", "energy_eV": -2.01, "lengths_Å": {"Si109–O107": 1.65, "N128–Hf97": 2.12, "Si109–N128": 3.19, "O107–Hf97": 2.32}, "bonded_neighbours_Å": {"Hf97": "O94 2.12, O73 2.18, O76 2.18, O103 2.18, O100 2.21, O107 2.32, N128 2.12", "O107": "Si109 1.65, Hf83 2.16, Hf97 2.32", "Si109": "O107 1.65, N119 1.84, C114 1.86, C110 1.88", "N128": "C129 1.44, C127 1.45, Hf97 2.12"}, "bader_charges_e": {"Hf97": 2.71, "O107": -1.55, "Si109": 3.08, "N128": -1.21, "sum over the atoms from the gas": 0.24}, "gap_eV": {"r²SCAN+rVV10": 2.66, "HSE06-D3(BJ)": 3.67}, "dipole_e_Å": 0.41, "other_bonds_since_the_reactants": "Hf93–N119 formed"}]}, "structures": {"about": "Positions in Å of the reacting groups and the atoms that hold them, with the vacuum along +z. The slab is periodic in its plane, so two bonded atoms may be printed a cell apart. The minima and saddles are r²SCAN+rVV10's.", "the path's start": "O73 0.37 10.03 12.31; O76 -2.40 10.97 12.63; Hf83 2.08 9.12 13.29; Hf93 -1.15 6.91 13.73; O94 0.74 12.51 13.87; Hf97 -0.54 10.81 13.98; O100 -1.74 8.97 14.11; O103 -1.69 12.75 14.34; O107 1.08 9.98 14.75; Si109 -0.51 8.84 17.03; C110 1.32 8.64 17.21; H111 1.82 9.60 17.37; H112 1.52 8.00 18.07; H113 1.79 8.21 16.32; C114 -1.16 8.86 18.80; H115 -0.92 7.91 19.29; H116 -2.23 9.02 18.91; H117 -0.64 9.64 19.37; C118 -0.46 6.17 16.86; N119 -1.18 7.33 16.27; C120 -2.62 7.16 16.61; H121 -0.92 5.25 16.49; H122 0.59 6.17 16.57; H123 -0.53 6.15 17.96; H124 -2.97 6.19 16.26; H125 -3.23 7.91 16.10; H126 -2.80 7.23 17.69; C127 -0.29 11.53 17.01; N128 -1.07 10.45 16.36; C129 -2.50 10.73 16.62; H130 0.76 11.45 16.71; H131 -0.37 11.50 18.10; H132 -0.68 12.49 16.66; H133 -3.13 9.95 16.18; H134 -2.77 11.69 16.18; H135 -2.72 10.77 17.69", "saddle 1": "O73 0.40 10.08 12.30; O76 -2.39 10.96 12.63; Hf83 2.07 9.12 13.28; Hf93 -1.13 6.95 13.72; O94 0.76 12.49 13.90; Hf97 -0.58 10.84 13.95; O100 -1.78 8.98 14.16; O103 -1.69 12.76 14.31; O107 0.98 9.82 14.77; Si109 -0.03 9.10 16.85; C110 1.80 9.17 17.25; H111 2.08 10.20 17.44; H112 1.99 8.61 18.17; H113 2.45 8.81 16.46; C114 -0.69 9.02 18.64; H115 -0.29 8.13 19.14; H116 -1.77 9.02 18.78; H117 -0.28 9.87 19.19; C118 0.45 6.48 16.62; N119 -0.57 7.46 16.17; C120 -1.86 7.05 16.77; H121 0.14 5.47 16.33; H122 1.41 6.69 16.15; H123 0.59 6.50 17.71; H124 -2.13 6.06 16.41; H125 -2.66 7.74 16.47; H126 -1.82 7.02 17.86; C127 -0.19 11.80 16.89; N128 -0.90 10.64 16.29; C129 -2.32 10.74 16.70; H130 0.83 11.85 16.50; H131 -0.16 11.74 17.98; H132 -0.72 12.71 16.61; H133 -2.87 9.85 16.37; H134 -2.76 11.63 16.23; H135 -2.43 10.83 17.78", "saddle 2": "O73 0.43 10.07 12.33; O76 -2.40 10.97 12.63; Hf83 2.09 9.08 13.26; Hf93 -1.14 6.95 13.74; O94 0.76 12.47 13.89; Hf97 -0.64 10.88 13.92; O100 -1.78 9.00 14.13; O103 -1.70 12.78 14.29; O107 0.91 9.69 14.85; Si109 0.33 9.11 16.47; C110 2.16 8.72 16.91; H111 2.68 9.68 17.02; H112 2.26 8.19 17.86; H113 2.71 8.19 16.14; C114 -0.12 9.14 18.36; H115 0.12 8.17 18.81; H116 -1.14 9.38 18.66; H117 0.54 9.85 18.85; C118 0.33 6.36 16.56; N119 -0.52 7.45 16.02; C120 -1.83 7.31 16.71; H121 -0.16 5.39 16.38; H122 1.30 6.35 16.07; H123 0.50 6.46 17.63; H124 -2.27 6.34 16.46; H125 -2.52 8.08 16.36; H126 -1.74 7.39 17.79; C127 -0.05 11.82 16.83; N128 -0.80 10.72 16.18; C129 -2.19 10.82 16.66; H130 1.00 11.79 16.53; H131 -0.12 11.75 17.92; H132 -0.47 12.78 16.52; H133 -2.81 10.05 16.19; H134 -2.59 11.80 16.41; H135 -2.26 10.69 17.74", "the path's end": "O73 0.44 10.03 12.38; O76 -2.39 10.96 12.66; Hf83 2.12 9.07 13.21; Hf93 -1.14 6.93 13.72; O94 0.77 12.44 13.93; Hf97 -0.69 10.90 14.03; O100 -1.74 8.95 14.11; O103 -1.70 12.82 14.20; O107 1.00 9.61 14.98; Si109 0.83 8.54 16.23; C110 2.43 7.58 16.44; H111 3.24 8.30 16.52; H112 2.39 7.00 17.36; H113 2.72 6.86 15.66; C114 0.62 9.26 17.93; H115 0.78 8.47 18.67; H116 -0.36 9.71 18.11; H117 1.38 10.03 18.12; C118 -0.11 6.00 16.67; N119 -0.50 7.28 16.03; C120 -1.76 7.69 16.71; H121 -0.94 5.30 16.59; H122 0.75 5.55 16.18; H123 0.11 6.14 17.73; H124 -2.59 7.06 16.37; H125 -1.97 8.73 16.48; H126 -1.67 7.58 17.79; C127 -0.47 11.99 16.84; N128 -1.20 10.99 16.09; C129 -2.60 11.07 16.45; H130 0.60 11.92 16.64; H131 -0.62 11.87 17.93; H132 -0.79 13.02 16.60; H133 -3.20 10.34 15.88; H134 -3.05 12.07 16.26; H135 -2.76 10.84 17.51"}, "run_times": ["search for the step's paths with the learned potential PET-MAD and D3(BJ) (135 atoms): 9,226 s on 16 vCPUs (AMD EPYC).", "first guesses at the step's saddles with the learned potential PET-MAD and D3(BJ) (135 atoms): 768 s on 16 vCPUs (AMD EPYC).", "searches for saddles and their ends with a learned potential, and not DFT, 3 runs (135 atoms): 38 to 341 s each on one shared H100.", "turning groups about their bonds, with no energies: 4 s on 4 vCPUs (Intel Xeon).", "relaxations with a learned potential, and not DFT, 2 runs (135 atoms): 43 to 72 s each on one shared H100.", "checks of the proposed structures with the learned potential PET-MAD and D3(BJ), 2 runs (135 atoms): 31 to 2,435 s each on 8 vCPUs (AMD EPYC).", "r²SCAN+rVV10 relaxation in our DFT code, with the learned potential PET-MAD choosing the steps, 8 runs (108 to 135 atoms): 40 to 140 s each on 16 vCPUs (AMD EPYC, Intel Xeon).", "r²SCAN+rVV10 single point in our DFT code, with a search for lower electronic states, 13 runs (108 to 135 atoms): 84 to 323 s each on 16 vCPUs (AMD EPYC, Intel Xeon).", "r²SCAN+rVV10 relaxation of a molecule in our DFT code, with the learned potential PET-MAD choosing the steps (27 atoms): 38 s on 8 vCPUs (AMD EPYC).", "r²SCAN+rVV10 single point of a molecule in our DFT code, with a search for lower electronic states (27 atoms): 40 s on 8 vCPUs (AMD EPYC).", "r²SCAN+rVV10 search for saddles and their ends in our DFT code, with the learned potential PET-MAD choosing the steps, 2 runs (135 atoms): 2,008 to 2,120 s each on 16 vCPUs (AMD EPYC, Intel Xeon).", "search for the lowest product with the learned potential PET-MAD and D3(BJ) (135 atoms): 747 s on 16 vCPUs (AMD EPYC).", "rev-vdW-DF2 single point in our DFT code, with a search for lower electronic states, 2 runs (108 to 135 atoms): 39 to 72 s each on 16 vCPUs (AMD EPYC).", "RPBE single point in our DFT code, with a search for lower electronic states, 2 runs (108 to 135 atoms): 36 to 80 s each on 16 vCPUs (AMD EPYC).", "HSE06-D3(BJ) single point in our DFT code, with a search for lower electronic states, 2 runs (108 to 135 atoms): 20 to 21 s each on one H200.", "ωB97M-V single point in our DFT code, with a search for lower electronic states, 2 runs (108 to 135 atoms): 48 to 51 s each on one H200.", "rev-vdW-DF2 single point of a molecule in our DFT code, with a search for lower electronic states (27 atoms): 29 s on 8 vCPUs (AMD EPYC).", "RPBE single point of a molecule in our DFT code, with a search for lower electronic states (27 atoms): 18 s on 8 vCPUs (AMD EPYC).", "HSE06-D3(BJ) single point of a molecule in our DFT code, with a search for lower electronic states (27 atoms): 12 s on one H200.", "ωB97M-V single point of a molecule in our DFT code, with a search for lower electronic states (27 atoms): 15 s on one H200.", "rev-vdW-DF2 single points on 4 structures in our DFT code, with a search for lower electronic states (135 atoms): 370 s on 16 vCPUs (AMD EPYC).", "RPBE single points on 4 structures in our DFT code, with a search for lower electronic states (135 atoms): 786 s on 16 vCPUs (Intel Xeon).", "HSE06-D3(BJ) single points on 4 structures in our DFT code, with a search for lower electronic states (135 atoms): 102 s on one H100.", "ωB97M-V single points on 4 structures in our DFT code, with a search for lower electronic states (135 atoms): 258 s on one H100.", "r²SCAN+rVV10 force constants by finite differences in our DFT code, 5 runs (108 to 135 atoms): 638 to 2,542 s each on 16 vCPUs (AMD EPYC, Intel Xeon).", "r²SCAN+rVV10 force constants by finite differences in our DFT code (27 atoms): 338 s on 8 vCPUs (AMD EPYC)."]}